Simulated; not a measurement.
{"formula": "Mn2FeAl", "space_group": "P4mm", "property": "magnetic ordering temperature, exchange couplings and magnons", "method": {"name": "r²SCAN linear response, with a classical Monte Carlo", "program": "The DFT code and UppASD 6.0.2"}, "notes": ["These values belong to the calculated collinear order, which may well not be the real one, and another order would have others.", "The spins are turned slightly, with all the electrons free to relax, and the energy is mapped on E = −Σ J e·e over pairs of unit vectors, so a positive J favours parallel spins.", "The model leaves out anisotropy, which can hold a collinear order against a small gain.", "The Curie–Weiss temperature is much rougher than an ordering temperature, and can have the wrong sign where couplings compete.", "A coupling's neighbours are the number of such pairs that an atom of its first site has, on average.", "An element's sites are numbered as they come in the structure.", "The remaining notes are on the crystal's structure and ground state.", "r²SCAN puts the magnetic metals Cr, Fe and Co too low in energy beside many of their compounds, so one that has been made can seem unstable, most of all where that element is among its competing phases.", "r²SCAN can give a metal moments that are too large, or that the real one lacks, and can choose the wrong order.", "r²SCAN's large moments on Mn made several metals' volumes over 5% too large in our tests."], "caution": "Some of these results are doubtful; see the notes after them.", "structure": {"cell": {"a": 2.711, "c": 7.301}, "sites": [["Mn", "1a", 0, 0, 0], ["Mn", "1b", 0.5, 0.5, 0.2546], ["Fe", "1a", 0, 0, 0.5091], ["Al", "1b", 0.5, 0.5, 0.7524]], "relaxed_in": "r²SCAN", "starting_structure": "a calculated one from the Alexandria database"}, "values": {"curie_temperature_K": null, "mean_field_temperature_K": null, "curie_weiss_temperature_K": -397, "model_keeps_the_order": false, "magnon_bandwidth_meV": null, "mean_spins_with_what_they_induce_μB": {"Mn1": 3.14, "Mn2": 3.62, "Fe": 2.64}, "chief_couplings": [{"pair": "Mn1–Mn2", "distance_Å": 2.67, "neighbours": 4, "spins": "opposed", "J_meV": -17.0}, {"pair": "Mn2–Fe", "distance_Å": 2.67, "neighbours": 4, "spins": "parallel", "J_meV": 21.3}, {"pair": "Mn1–Mn1", "distance_Å": 2.71, "neighbours": 4, "spins": "parallel", "J_meV": -40.4}, {"pair": "Mn1–Mn1", "distance_Å": 3.83, "neighbours": 4, "spins": "parallel", "J_meV": -40.1}, {"pair": "Mn2–Mn2", "distance_Å": 2.71, "neighbours": 4, "spins": "parallel", "J_meV": -35.6}, {"pair": "Fe–Fe", "distance_Å": 2.71, "neighbours": 4, "spins": "parallel", "J_meV": 55.4}, {"pair": "Mn1–Fe", "distance_Å": 3.58, "neighbours": 1, "spins": "opposed", "J_meV": -3.8}, {"pair": "Mn1–Fe", "distance_Å": 3.72, "neighbours": 1, "spins": "opposed", "J_meV": 54.1}, {"pair": "Mn1–Fe", "distance_Å": 4.49, "neighbours": 4, "spins": "opposed", "J_meV": -22.5}]}, "ground_state": {"method": "r²SCAN", "program": "dft", "energy_above_hull_meV_per_atom": 76, "magnetic_order": "ferrimagnetic"}, "notes_on_the_results": {"notes": ["In this calculation it is a metal.", "All of one atom's couplings add up to: Mn1 −39.4, Mn2 +99.7, Fe +396 meV. In such a sum each counts as positive where it favours this order. The model fades them out between 12 and 24 Å, and each sum is of the faded ones, though the chief couplings are given whole. Couplings that aren't listed change these sums markedly. In the model, parallel spins lie 106 meV per spin above this order, with the structure held.", "Cooled in UppASD, the model ends in a spiral or canted state, 53 meV per spin below this order. That gain is 41.1% of the cooled state's energy. In that state the Mn2–Mn2 pairs at 2.71 Å that are parallel in this order have a mean cosine of −0.90, and the Mn1–Mn1 pairs at 3.83 Å that are parallel in this order have a mean cosine of −0.96.", "In a classical Monte Carlo (UppASD) the cooled state orders at 796 K, against 1260 K in mean field. Since that state isn't the collinear order that was calculated, neither of its temperatures is given as a value. Couplings from small turns may not hold so far from the calculated order, so they suggest only that turning some spins would lower it. In a ferrimagnet the Curie–Weiss temperature describes only the susceptibility far above the transition, and says little about the transition itself.", "The response is on a k-mesh of 1,600 points, with a smearing of 0.1 eV.", "A metal's distant couplings converge slowly. In our test on 142 metals of up to 16 atoms, by the force theorem, a k-mesh 1.5 times as fine, with the couplings faded out by 36 Å, changed the mean-field temperature by a median 1%. It changed those stiffnesses and magnon speeds that we would give as values by a median 3%, and one in ten by over 14%, and it reversed the order's stability against small turns in 9 of the metals."]}, "run_times": {"this_property": ["r²SCAN single point (4 atoms, 256 k-points, spin-polarised, light settings): 8 s on 4 vCPUs (AMD EPYC).", "r²SCAN single point with exchange couplings (4 atoms, 1,600 k-points, spin-polarised): 17 min on 8 vCPUs (Intel Xeon).", "UppASD, classical Heisenberg Monte Carlo temperature scan with the model's ground state (3 spins and 4,803 couplings per cell, supercells of some thousands of spins): 24 min on 4 vCPUs (AMD EPYC).", "Together these used 3.8 vCPU-hours."]}}